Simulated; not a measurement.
{"formula": "La8As4PS3", "space_group": "R-3m", "property": "electric field gradients and quadrupole couplings", "method": {"name": "r²SCAN+rVV10", "program": "dft", "known_error": "In our tests on 74 crystals, 83 quadrupole couplings of various elements lay typically 10% from the measured ones, and within 25% four times in five, though small ones can be far off."}, "notes": ["The gradients are for atoms at rest. Vzz is the tensor's principal value of largest size. A coupling is the size of eQVzz/h, for the isotope's tabulated quadrupole moment Q (Stone, IAEA, INDC(NDS)-0833, 2021). A site's number counts its element's sites in the structure's order."], "caution": "Some of these results are doubtful; see the notes after them.", "structure": {"cell": {"a": 8.562, "c": 20.878}, "sites": [["La", "6c", 0, 0, 0.2499], ["La", "18h", 0.1655, 0.8345, 0.5824], ["As", "3a", 0, 0, 0], ["As", "9e", 0.5, 0, 0], ["P", "3b", 0, 0, 0.5], ["S", "9d", 0.5, 0, 0.5]], "relaxed_in": "r²SCAN+rVV10", "starting_structure": "a calculated one from the Alexandria database"}, "values": {"sites": {"La1": {"Vzz_1e21_V_per_m2": 0.82, "asymmetry": 0.0, "isotope": "139La", "quadrupole_coupling_size_MHz": 4.07, "highest_NQR_line_MHz": 0.873}, "La2": {"Vzz_1e21_V_per_m2": -4.67, "asymmetry": 0.17, "isotope": "139La", "quadrupole_coupling_size_MHz": 23.3, "highest_NQR_line_MHz": 4.97}, "As1": {"Vzz_1e21_V_per_m2": 1.39, "asymmetry": 0.0, "Vzz_axis": "along c", "isotope": "75As", "quadrupole_coupling_size_MHz": 10.4, "highest_NQR_line_MHz": 5.22}, "As2": {"Vzz_1e21_V_per_m2": 1.06, "asymmetry": 0.43, "Vzz_axis": "at 36° to its shortest bond (to La)", "isotope": "75As", "quadrupole_coupling_size_MHz": 7.95, "highest_NQR_line_MHz": 4.09}, "P": {"Vzz_1e21_V_per_m2": -0.54, "asymmetry": 0.0}, "S": {"Vzz_1e21_V_per_m2": 0.68, "asymmetry": 0.81, "isotope": "33S", "quadrupole_coupling_size_MHz": 1.15, "highest_NQR_line_MHz": 0.632}}}, "ground_state": {"method": "r²SCAN+rVV10", "program": "dft", "energy_above_hull_meV_per_atom": 5, "magnetic_order": "none"}, "notes_on_the_results": {"notes": ["At As2, a coarser mesh of k-points changes the gradient by 8%.", "By Löwdin's projections, As1's p orbital along the axis of Vzz holds 1.32 electrons, and the two across it 1.32 each on average; As2's p orbital along the axis of Vzz holds 1.31 electrons, and the two across it 1.31 each on average. These counts move charge from anions to cations, so they compare only between sites with like neighbours, and to about 0.03 electron. In our tests an imbalance of under 0.2 electron followed the gradient poorly.", "At La1, La2, P and S, a coarser mesh of k-points may change the gradient by up to a quarter, or by 0.04 × 10²¹ V/m² where it is small.", "Where the asymmetry is near 1, Vzz's sign and axis say little."]}, "run_times": {"this_property": ["r²SCAN+rVV10 single point with electric field gradients, 2 runs (16 atoms): 16 s (6×6×6 k-mesh) and 20 s (432 k-points) on 16 vCPUs (AMD EPYC).", "r²SCAN+rVV10 single point (16 atoms, 8×8×8 k-mesh): 40 s on 16 vCPUs (AMD EPYC).", "Together these used 20 vCPU-minutes."]}}